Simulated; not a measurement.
{"material": "amorphous In₆₄Ga₂₁Sn₁₅ oxide", "family": "amorphous oxide semiconductors", "design": {"base": "In", "second": "Ga", "second_percent": 21, "third": "Sn", "third_percent": 15, "fourth": null, "fourth_percent": 0}, "nominal_atomic_percent": {"Ga": 8.16, "In": 24.85, "O": 61.17, "Sn": 5.83}, "method": "One cell of this glass, which learned potentials quenched from the melt and DFT then relaxed. One cell's values scatter about the glass's. Springs kept the hot anions from pairing. So fast a quench leaves more disorder than a real glass has, and the composition may really crystallise or unmix. VASP then calculated the cells in r²SCAN+rVV10 at one k-point, without spin. A cell counts as relaxed if no force is over 0.15 eV/Å. A learned potential proposes how the ions follow a strain or a field, and directions in which it slides are pinned. That can leave one cell's modulus a fifth too high. The moduli are Voigt's averages, an upper bound. Neighbours are counted within 1.32 times the cation's usual distance to its three nearest anions, and their means are over the cations. The mean bond length averages each kind of bond's median. The formation energy is from the elements' crystals and molecules, whose runs had their own cutoff and k-meshes, with no correction. The electrons' responses are plain r²SCAN's. ε∞ is from our DFT code, by perturbation theory on a 3×3×3 mesh, with the cells as VASP had relaxed them. The ions' part of κ is VASP's, with Born charges from a finite field at one k-point. The spectrum is VASP's, of independent electrons on a 3×3×3 mesh, with the empty bands raised by HSE06's shift. Tauc's line is fitted where α is 30,000 to 200,000 per cm, and no gap is given where it ends well below the cells' lowest transitions. The index is at 633 nm, from our DFT code's ε∞, with that spectrum's dispersion.", "check_against_measurements": {"summary": "Against measurements on dense films and bulk glasses of oxides and oxynitrides, this method's mean error, and its root-mean-square error in a change, were: density 1% low and 5% (45 cases); Young's modulus 18% low and 21% (29 cases); index 1% high and 3% (34 cases); dielectric constant κ 3% low and 37% (76 cases); Tauc gap 13% low and 23% (31 cases, and 1 with no value). Over amorphous materials of all sorts, they were 1% high and 2% for 50 bond lengths, and 1% high and 13% for 53 coordination numbers. No formation energy or thermal conductivity was compared. Those cases had ε∞ from VASP's finite field at one k-point, so the index and κ with our DFT code's ε∞ haven't been compared with measurements.", "properties": {"density": {"bar": "met", "least_change_taken_as_resolved": "12%"}, "Young's modulus": {"bar": "missed, with an error in a change of 21% (23% among films), against a bar of 11% and 64% for predicting no change", "least_change_taken_as_resolved": "26%"}, "refractive index": {"bar": "missed, with an error in a change of 4.1% among films, against a bar of 3.5% and 19% for predicting no change", "least_change_taken_as_resolved": "7%"}, "dielectric constant κ": {"bar": "missed, with an error in a change of 37% (45% among films), against a bar of 15% and 90% for predicting no change", "least_change_taken_as_resolved": "57%"}, "mean bond length": {"bar": "missed, with an error in a change of 2.7% among films, against a bar of 2% and 22% for predicting no change", "least_change_taken_as_resolved": "4%"}, "mean coordination number": {"bar": "missed, with an error in a change of 13% (15% among films), against a bar of 10% and 69% for predicting no change", "least_change_taken_as_resolved": "17%"}}}, "atoms_in_the_cell": {"Ga": 9, "In": 25, "O": 61, "Sn": 5}, "density_g_per_cm3": 6.589, "youngs_modulus_gpa": 105.933, "mean_coordination": 5.513, "mean_bond_length_angstrom": 2.105, "formation_energy_ev_per_atom": -1.843, "static_dielectric_constant": 15.028, "refractive_index": 2.136, "bulk_modulus_gpa": 105.818, "shear_modulus_gpa": 39.73, "electronic_dielectric_constant": 4.316, "hse06_gap_between_levels_at_gamma_ev": 2.353, "failures": [], "structure_from_the_learned_potential": {"cubic_cell_side_angstrom": 10.886, "positions_angstrom": {"Ga": [[1.615, 2.036, 0.869], [0.572, 5.678, 2.105], [5.474, 2.098, 7.099], [1.799, 4.635, 10.334], [9.69, 3.211, 1.674], [2.579, 8.089, 3.423], [0.998, 8.085, 0.168], [7.2, 2.791, 9.747], [7.745, 4.588, 6.813]], "In": [[2.412, 1.391, 8.818], [6.755, 2.799, 3.75], [10.561, 9.656, 7.968], [7.475, 10.827, 6.761], [4.843, 2.256, 1.004], [0.03, 10.372, 1.86], [4.357, 7.412, 10.347], [3.264, 10.358, 1.265], [4.465, 9.592, 7.461], [8.311, 5.544, 3.473], [0.482, 6.951, 5.334], [4.963, 4.678, 8.575], [5.052, 0.012, 4.264], [6.449, 5.107, 0.775], [10.224, 2.294, 7.666], [9.306, 0.253, 10.159], [7.3, 7.617, 8.568], [5.905, 10.54, 10.172], [5.197, 6.712, 5.76], [3.572, 5.137, 2.816], [7.644, 0.295, 1.932], [5.548, 7.946, 2.501], [8.875, 8.008, 0.669], [2.598, 3.852, 6.386], [1.852, 10.479, 5.658]], "O": [[8.446, 9.536, 8.186], [0.298, 2.499, 5.099], [0.569, 2.622, 2.216], [7.873, 3.769, 2.11], [2.373, 2.886, 10.359], [2.689, 10.562, 7.629], [10.121, 4.734, 2.835], [8.705, 1.646, 6.383], [8.913, 6.99, 9.671], [1.301, 2.883, 7.758], [6.979, 6.31, 6.994], [3.867, 9.509, 3.172], [5.607, 8.812, 9.004], [8.755, 10.032, 5.279], [1.729, 8.603, 4.949], [9.309, 9.168, 2.473], [0.485, 7.916, 7.366], [8.617, 1.84, 9.07], [5.988, 1.604, 5.423], [1.525, 6.469, 3.469], [2.764, 3.798, 4.277], [3.143, 0.973, 4.883], [0.697, 5.734, 9.318], [10.73, 6.831, 0.873], [1.595, 5.679, 6.515], [5.964, 6.245, 9.692], [9.361, 4.415, 7.722], [5.462, 3.587, 10.363], [3.768, 7.613, 7.202], [5.77, 9.602, 5.853], [1.779, 8.773, 1.751], [9.527, 1.114, 1.163], [5.881, 0.521, 8.062], [4.097, 6.928, 3.898], [1.428, 0.259, 0.519], [2.353, 8.058, 9.811], [3.207, 5.568, 9.326], [5.255, 3.928, 2.387], [7.952, 4.383, 10.32], [0.036, 0.079, 6.39], [7.538, 6.751, 1.74], [0.14, 0.591, 8.952], [3.042, 1.683, 2.105], [10.472, 9.269, 10.704], [6.621, 3.416, 7.86], [4.697, 6.387, 1.31], [2.096, 5.052, 1.243], [6.764, 7.14, 4.236], [10.579, 3.884, 0.057], [7.774, 9.84, 0.157], [4.893, 9.092, 0.696], [6.725, 9.613, 3.131], [9.449, 7.045, 4.585], [7.552, 4.308, 5.007], [8.454, 1.452, 3.534], [3.892, 2.671, 7.766], [6.742, 1.422, 0.153], [0.614, 0.243, 3.707], [4.497, 4.904, 6.519], [5.788, 1.18, 2.646], [4.036, 0.668, 10.511]], "Sn": [[8.21, 8.589, 4.105], [2.047, 6.842, 8.098], [1.79, 2.116, 3.787], [9.857, 0.969, 4.86], [9.667, 5.126, 9.623]]}}, "structure_relaxed_by_dft": {"cubic_cell_side_angstrom": 10.849, "positions_angstrom": {"Ga": [[1.553, 2.055, 0.89], [0.541, 5.626, 2.111], [5.426, 2.079, 7.052], [1.828, 4.605, 10.288], [9.617, 3.158, 1.738], [2.567, 8.063, 3.407], [0.992, 8.009, 0.141], [7.159, 2.767, 9.692], [7.725, 4.548, 6.784]], "In": [[2.402, 1.39, 8.836], [6.701, 2.809, 3.724], [10.582, 9.605, 8.066], [7.485, 10.829, 6.764], [4.788, 2.258, 0.982], [0.05, 10.32, 1.874], [4.36, 7.392, 10.289], [3.243, 10.316, 1.236], [4.45, 9.569, 7.425], [8.251, 5.557, 3.459], [0.475, 6.944, 5.321], [4.966, 4.678, 8.518], [5.047, 10.838, 4.244], [6.418, 5.089, 0.754], [10.215, 2.295, 7.642], [9.273, 0.27, 10.121], [7.297, 7.601, 8.511], [5.891, 10.5, 10.128], [5.177, 6.691, 5.734], [3.544, 5.126, 2.814], [7.625, 0.323, 1.93], [5.531, 7.919, 2.467], [8.836, 7.987, 0.629], [2.554, 3.822, 6.377], [1.809, 10.444, 5.691]], "O": [[8.438, 9.5, 8.148], [0.412, 2.445, 5.19], [0.561, 2.619, 2.289], [7.799, 3.795, 2.086], [2.447, 2.872, 10.395], [2.663, 10.517, 7.646], [10.053, 4.702, 2.882], [8.677, 1.716, 6.336], [8.892, 6.949, 9.62], [1.291, 2.964, 7.862], [6.953, 6.278, 6.961], [3.854, 9.48, 3.135], [5.597, 8.777, 8.959], [8.664, 10.089, 5.184], [1.705, 8.591, 4.923], [9.289, 9.136, 2.437], [0.506, 7.898, 7.344], [8.55, 1.786, 8.979], [5.989, 1.583, 5.388], [1.511, 6.438, 3.46], [2.786, 3.771, 4.272], [3.161, 0.929, 4.909], [0.701, 5.738, 9.32], [10.657, 6.794, 0.884], [1.582, 5.655, 6.485], [5.973, 6.225, 9.65], [9.344, 4.399, 7.702], [5.427, 3.576, 10.31], [3.762, 7.586, 7.172], [5.767, 9.542, 5.829], [1.757, 8.733, 1.726], [9.514, 1.111, 1.155], [5.852, 0.51, 8.03], [4.088, 6.912, 3.882], [1.396, 0.268, 0.515], [2.366, 8.036, 9.764], [3.212, 5.542, 9.279], [5.202, 3.907, 2.375], [7.936, 4.344, 10.282], [10.82, 0.027, 6.41], [7.491, 6.76, 1.711], [0.176, 0.641, 8.952], [3.022, 1.634, 2.104], [10.455, 9.208, 10.549], [6.592, 3.386, 7.819], [4.661, 6.361, 1.287], [2.078, 5.021, 1.248], [6.74, 7.125, 4.213], [10.551, 3.827, 0.095], [7.756, 9.815, 0.151], [4.887, 9.068, 0.678], [6.708, 9.596, 3.091], [9.412, 7.055, 4.57], [7.498, 4.306, 4.976], [8.515, 1.578, 3.464], [3.85, 2.638, 7.734], [6.714, 1.418, 0.152], [0.617, 0.239, 3.72], [4.474, 4.873, 6.472], [5.763, 1.184, 2.631], [4.018, 0.651, 10.45]], "Sn": [[8.182, 8.581, 4.073], [2.052, 6.809, 8.061], [1.842, 2.076, 3.795], [9.838, 0.993, 4.852], [9.653, 5.088, 9.61]]}}, "run_times": ["r²SCAN response to a field in our DFT code, 4 runs (98 to 103 atoms): 29 s each on one H100."]}